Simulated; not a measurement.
{"formula": "HgZnTe2", "space_group": "P-4m2", "property": "Seebeck coefficient against doping and temperature", "of": {"carriers": "electrons"}, "method": {"name": "Boltzmann equation at a constant relaxation time, on r²SCAN's bands with spin–orbit coupling and without rVV10", "program": "The DFT code and BoltzTraP2 26.3.1", "known_error": "In our tests on 18 doped crystals with gaps under 1 eV in r²SCAN, it missed 76 measured coefficients by 24 μV/K in the median, and nine in ten by under 100."}, "notes": ["BoltzTraP2 interpolated the bands from 131 k-points that symmetry leaves distinct, and misses further points near the edges by about 2 meV.", "The undoped values hang on the gap, and the coefficient above all on the assumption that electrons and holes have the same relaxation time. At 300 K they hold only for a perfect crystal, since a real one's defects can outnumber so few carriers.", "Each mass is that of one parabolic band with as many electrons and the same conductivity or Seebeck coefficient. Those are of the electrons alone, and count the undoped crystal's own among them.", "The values without an axis are for grains of all orientations side by side.", "While one sign of carrier conducts, the coefficient depends on how the relaxation time changes with energy, and not on its length. The second set of values has scattering in proportion to the density of states, which in doped crystals missed measurements by more, nearly always falling short, and sometimes had the wrong sign.", "Doping only moves the Fermi level in the static crystal's bands, which is crude at 10²¹ per cm³. Phonon drag and polarons are left out, and whether the crystal can be so doped or so heated isn't calculated.", "The remaining notes are on the crystal's structure and ground state.", "The ground state's two gaps alone don't show whether spin–orbit coupling has inverted the bands.", "Without spin–orbit coupling, a narrow gap in r²SCAN+rVV10 of a compound of Sb, Te, Hg or Tl can be too wide as well as too narrow.", "With spin–orbit coupling a gap in r²SCAN+rVV10 is usually too narrow, unless the bands are inverted, so it needn't be nearer the real one than the gap without."], "caution": "Some of these results are doubtful; see the notes after them.", "values": {"net_doping_per_cm3": [1e+18, 1e+19, 1e+20, 1e+21], "seebeck_coefficient_microvolt_per_K": {"300 K": [-120, -41, null, null], "600 K": [-200, -84, null, null], "900 K": [-176, -129, null, null]}, "seebeck_coefficient_with_scattering_by_density_of_states_microvolt_per_K": {"300 K": [-64, -5, null, null], "600 K": [-128, -18, null, null], "900 K": [-138, -39, null, null]}, "seebeck_coefficient_by_axis_microvolt_per_K": {"a": {"300 K": [-119, -41, null, null], "600 K": [-199, -83, null, null], "900 K": [-176, -126, null, null]}, "c": {"300 K": [-123, -43, null, null], "600 K": [-204, -87, null, null], "900 K": [-174, -134, null, null]}}, "conductivity_over_relaxation_time_1e18_per_ohm_m_s": {"300 K": [0.5, 3.1, null, null], "600 K": [0.44, 2.9, null, null], "900 K": [0.66, 2.7, null, null]}, "conductivity_over_relaxation_time_by_axis_1e18_per_ohm_m_s": {"a": {"300 K": [0.55, 3.3, null, null], "600 K": [0.48, 3.1, null, null], "900 K": [0.71, 2.9, null, null]}, "c": {"300 K": [0.4, 2.6, null, null], "600 K": [0.36, 2.5, null, null], "900 K": [0.55, 2.3, null, null]}}, "undoped_seebeck_coefficient_microvolt_per_K": {"300 K": -391, "600 K": -215, "900 K": -150}, "undoped_seebeck_coefficient_with_scattering_by_density_of_states_microvolt_per_K": {"300 K": -496, "600 K": -244, "900 K": -163}, "undoped_seebeck_coefficient_by_axis_microvolt_per_K": {"a": {"300 K": -383, "600 K": -218, "900 K": -153}, "c": {"300 K": -415, "600 K": -208, "900 K": -142}}, "undoped_conductivity_over_relaxation_time_1e18_per_ohm_m_s": {"300 K": 0.002, "600 K": 0.11, "900 K": 0.51}, "undoped_conductivity_over_relaxation_time_by_axis_1e18_per_ohm_m_s": {"a": {"300 K": 0.0023, "600 K": 0.12, "900 K": 0.55}, "c": {"300 K": 0.0016, "600 K": 0.09, "900 K": 0.43}}, "undoped_carriers_of_each_sign_per_cm3": {"300 K": 3000000000000000.0, "600 K": 2.1e+17, "900 K": 1.3e+18}, "fermi_level_above_the_conduction_band_bottom_eV": {"300 K": [0.07, 0.26, null, null], "600 K": [0.03, 0.25, null, null], "900 K": [0.02, 0.21, null, null]}, "conductivity_mass_in_electron_masses": {"300 K": [0.056, 0.092, null, null], "600 K": [0.067, 0.097, null, null], "900 K": [0.083, 0.11, null, null]}, "seebeck_mass_in_electron_masses": {"300 K": [0.045, 0.065, null, null], "600 K": [0.051, 0.068, null, null], "900 K": [0.062, 0.078, null, null]}, "highest_power_factor_over_relaxation_time_1e10_W_per_m_K2_s": {"300 K": 0.73, "600 K": 3.1, "900 K": 8.8}, "doping_at_that_power_factor_per_cm3": {"300 K": 9e+17, "600 K": 5e+19, "900 K": 6e+19}, "seebeck_coefficient_at_that_power_factor_microvolt_per_K": {"300 K": -129, "600 K": -60, "900 K": -96}, "with_a_coefficient_of_at_least_100_microvolt_per_K": {"highest_power_factor_over_relaxation_time_1e10_W_per_m_K2_s": {"600 K": 2.1, "900 K": 5.6}, "doping_at_that_power_factor_per_cm3": {"600 K": 4e+18, "900 K": 3e+19}, "seebeck_coefficient_at_that_power_factor_microvolt_per_K": {"600 K": -120, "900 K": -100}}, "gap_of_these_bands_eV": 0.29}, "structure": {"cell": {"a": 4.439, "c": 6.341}, "sites": [["Hg", "1a", 0, 0, 0], ["Zn", "1c", 0.5, 0.5, 0.5], ["Te", "2g", 0, 0.5, 0.2717]], "relaxed_in": "r²SCAN+rVV10", "starting_structure": "a calculated one from the Materials Project"}, "ground_state": {"method": "r²SCAN+rVV10", "program": "dft", "energy_above_hull_meV_per_atom": 11, "magnetic_order": "none"}, "notes_on_the_results": {"notes": ["The undoped crystal's own electrons and holes change the coefficient by 10 μV/K or more up to 10¹⁸ per cm³ at 900 K, and the second set's often at heavier doping and lower temperature too. Those values hang on the gap, and on giving electrons and holes the same relaxation time. r²SCAN usually makes a gap too narrow. HSE06 gives these bands a gap of 0.67 eV.", "The bands have a gap of 0.29 eV, against a gap of 0.54 eV without spin–orbit coupling.", "Within 0.3 eV of their bottom, the conduction bands have minima at Γ (one valley).", "A null Seebeck coefficient at one doping is where the Fermi level would lie over 0.5 eV beyond the gap, which wasn't calculated.", "The highest power factor is sought among the dopings of 10¹⁷ to 10²¹ per cm³ that give the coefficient the carriers' own sign, and leave the Fermi level within 0.5 eV of the gap. At 600 and 900 K it is still rising at one of those limits. At 600 and 900 K its coefficient is under 100 μV/K in size, so the carriers' own conduction of heat would leave a poor thermoelectric.", "The remaining notes are on the crystal's structure and ground state.", "Another structure of this formula, one built by analogy in space group I-42d, lies 8 meV per atom below the crystal."]}, "run_times": {"this_property": ["r²SCAN single point, 2 runs (4 atoms): 7 s (72 k-points) and 8 s (294 k-points) on 4 vCPUs (AMD EPYC).", "r²SCAN single point with band energies, 2 runs (4 atoms, 245 k-points): 7 s (bands at 3 k-points) and 15 s (bands at 100 k-points) on 4 vCPUs (AMD EPYC).", "r²SCAN+SOC single point with band energies, 3 runs (4 atoms, 150 k-points): from 17 s (bands at 22 k-points) to 22 s (bands at 37 k-points) on 4 vCPUs (AMD EPYC), summing to 61 s.", "r²SCAN+SOC single point with band energies (4 atoms, 150 k-points, bands at 60 k-points): 9 s on 16 vCPUs (AMD EPYC).", "BoltzTraP2, band interpolation and Boltzmann transport (4 atoms, 8 bands, 131 irreducible k-points): 9 s on 4 vCPUs (AMD EPYC).", "BoltzTraP2, band interpolation and search for valleys (4 atoms, 8 bands, 131 irreducible k-points): 9 s on 4 vCPUs (AMD EPYC).", "Together these used 10 vCPU-minutes."]}}